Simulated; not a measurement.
{"formula": "La2MnZnN", "space_group": "P4/mmm", "property": "magnetocrystalline anisotropy and orbital moments", "method": {"name": "r²SCAN with spin–orbit coupling, in the projected form, by second variation, summed by tetrahedra", "program": "dft", "known_error": "On 20 ferromagnetic metals in our tests, given their measured structures and orders, it had the measured easy direction for 16 and the anisotropy constant within a factor of two for 10, but another order can reverse its sign. r²SCAN has no unique form for spins that can tilt. On 60 random magnets with small cells, in the DFT code but with smearing, older PAW data and coarser k-meshes, the spin–orbit part in its multicollinear form, which we trust less, differed from the projected form's by a median of 21%, and had the other sign for 6. In the projected form, second variation came within 10% of self-consistent runs for 56 of the 58 of those that had both."}, "notes": ["In the calculated order, spins are opposed in all of the Mn–Mn pairs at 3.81 Å and in none at 5.28 Å. The real crystal's pattern can be another.", "The anisotropy is for 0 K, and includes the dipolar energy. We haven't tested the orbital moments against measurements.", "The remaining notes are on the crystal's structure and ground state.", "r²SCAN can give a metal moments that are too large, or that the real one lacks, and can choose the wrong order."], "structure": {"cell": {"a": 5.284, "c": 3.812}, "sites": [["La", "2e", 0, 0.5, 0.5], ["Mn", "1a", 0, 0, 0], ["Zn", "1c", 0.5, 0.5, 0], ["N", "1b", 0, 0, 0.5]], "relaxed_in": "r²SCAN", "starting_structure": "a calculated one from the Alexandria database"}, "values": {"anisotropy_constant_MJ_per_m3": -0.36, "anisotropy_energy_meV_per_magnetic_atom": -0.24, "easy_plane_at_right_angles_to": "c", "direction_is_clear_of_the_k_point_error": true, "orbital_moments_μB": {"spins along c": {"Mn": -0.004}, "spins along a": {"Mn": 0.003}}}, "ground_state": {"method": "r²SCAN", "program": "dft", "energy_above_hull_meV_per_atom": 2, "magnetic_order": "antiferromagnetic"}, "notes_on_the_results": {"notes": ["Spin–orbit coupling is added to the collinear state by second variation. In r²SCAN the spin moments within atomic spheres are Mn ±2.93, Zn ±0.09 μB.", "The spins lie in the plane at right angles to c. Along c they cost 0.242 meV per magnetic atom more, so K = −0.364 MJ/m³, to within about 0.006 from the k-points and how they are summed.", "In meV per magnetic atom, the energy along a less that along c is made of −0.214 from spin–orbit coupling in second variation with smearing, +0.001 from removing the smearing and −0.029 from the dipolar fields between the atoms (without a sample's shape). Half the change in each element's spin–orbit energy is La +0.054, Mn −0.296, Zn +0.027, N −0.001. That splits what two elements cause together equally between them, and would add up to the first part if second order were exact.", "Orbital moments are means over a site's atoms, projected on orthogonalised (Löwdin) atomic orbitals, in second variation, and positive where parallel to the atom's spin.", "The dipolar part is summed over the spin density of the run without spin–orbit coupling. It leaves out each atom's field on itself, taking an atom to be all the points that lie nearest to it. With touching spheres as the atoms, it would be −0.060 meV per magnetic atom, in place of −0.029.", "In its projected form, r²SCAN sees the spin density only along the direction that is being tested, so a tilt of the spins away from that direction has no exchange field.", "The finest k-mesh has 1,960 points. The directions' energies are summed on it by tetrahedra, which have no smearing but converge more slowly with the k-mesh. The density, the spin and orbital moments and the elements' shares have a Gaussian smearing of 0.1 eV. The PAW data and the cutoff, of 561 eV, are the defaults of the DFT code."]}, "run_times": {"this_property": ["r²SCAN single point (10 atoms, 245 k-points, spin-polarised): 46 s on 4 vCPUs (Intel Xeon).", "NumPy and SciPy, dipolar sum over the spin density: 9 s on 4 vCPUs (Intel Xeon).", "r²SCAN single point with force-theorem magnetic anisotropy, continued from the converged state (10 atoms, 245 k-points, 1,960-point k-mesh for the non-self-consistent bands, spin-polarised): 9.3 min on 4 vCPUs (Intel Xeon).", "Together these used 41 vCPU-minutes."]}}